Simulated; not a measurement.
{"formula": "IrSb3", "space_group": "Im-3", "property": "the band gap in the modified Becke–Johnson potential, a semilocal stand-in for a hybrid", "method": {"name": "the mBJ potential, starting from the crystal as relaxed in r²SCAN", "program": "VASP 6.6.1", "run_in": "mBJ", "in_general": "Tran and Blaha's potential (2009) is made for gaps. It is self-consistent on the ground state's structure and magnetic order, without spin–orbit coupling. In our tests against measured gaps, it erred by 0.2 eV without bias for 29 common s–p semiconductors, where r²SCAN was 0.55 too low. mBJ averaged 0.7 too low for wide-gap insulators, 0.4 for empty d shells and 1.3 for copper(I). Open d shells can be far off. VASP gives the potential and its levels, and our own scripts find the band edges.", "caveats": ["The authors of mBJ fitted its two parameters to the measured band gaps of 23 solids, and this crystal may have been among them."]}, "structure": {"cell": {"a": 9.327}, "sites": [["Ir", "8c", 0.25, 0.25, 0.25], ["Sb", "24g", 0, 0.1534, 0.3397]], "relaxed_in": "r²SCAN", "starting_structure": "a measured one from the Crystallography Open Database"}, "values": {"band_gap_in_mBJ_in_eV": 0.29, "excess_of_the_least_direct_gap_over_the_band_gap_in_mBJ_in_eV": 0}, "notes_on_the_results": {"notes": ["Band gap in mBJ, by VASP, on the structure that r²SCAN gave: 0.29 eV, direct, at Γ.", "The potential's strength c, which follows from the cell's mean of |∇ρ|/ρ, is 1.21. Becke and Johnson's own potential has c = 1.", "Band gap in r²SCAN itself, by our DFT code in the ground state: 0.36 eV, direct, at Γ."]}, "run_times": {"this_calculation": ["VASP, mBJ ground state and band-edge search (16 atoms, 4×4×4 k-mesh): 4.0 min on 16 vCPUs (AMD EPYC)."]}}